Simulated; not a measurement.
{"formula": "K3Zn(NO3)Cl4", "space_group": "Pnma", "property": "Bader charges", "method": {"name": "r²SCAN, with Bader's analysis of the density", "program": "our DFT code", "known_error": "In our tests on over 100 crystals, our DFT code's and VASP's mean charges of an element differed by 0.01 e in the median, and by about 0.3 e at most, in perchlorates, where our DFT code's match a calculation with all the electrons."}, "notes": ["A Bader charge is not an oxidation state: in a salt it's usually smaller, and in an alloy it also counts how the atoms share the space.", "Our own script averages the atoms' charges, and gives any maximum of the density on a bond between two like atoms of a non-metal or metalloid to those atoms.", "The remaining notes are on the crystal's structure and ground state.", "The gap in r²SCAN is typically 20 to 30% too narrow, by our tests."], "structure": {"cell": {"a": 9.248, "b": 9.672, "c": 12.004}, "sites": [["K", "4c", 0.0768, 0.25, 0.0393], ["K", "8d", 0.1252, 0.5057, 0.317], ["Zn", "4c", 0.178, 0.25, 0.5913], ["N", "4c", 0.342, 0.25, 0.2696], ["Cl", "4c", 0.124, 0.25, 0.7767], ["Cl", "4c", 0.4652, 0.25, 0.0022], ["Cl", "8d", 0.193, 0.5588, 0.0501], ["O", "4c", 0.2117, 0.25, 0.2401], ["O", "8d", 0.0947, 0.6376, 0.786]], "relaxed_in": "r²SCAN", "starting_structure": "a measured one from the Crystallography Open Database"}, "values": {"mean_charges_e": {"K": 0.89, "Zn": 1.15, "N": 0.88, "Cl": -0.72, "O": -0.6}, "mean_basin_volumes_Å3": {"K": 20.9, "Zn": 12.3, "N": 5.8, "Cl": 35.0, "O": 15.8}}, "ground_state": {"method": "r²SCAN", "program": "our DFT code", "energy_above_hull_meV_per_atom": 0, "magnetic_order": "none"}, "run_times": {"this_property": ["Our DFT code, r²SCAN single point with Bader charges (48 atoms, 36 k-points): 35 s on 16 vCPUs (AMD EPYC)."]}}